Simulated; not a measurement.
{"formula": "GaPO4", "space_group": "I-4", "property": "band gap under pressure", "method": {"name": "r²SCAN, from cells of slightly less and more volume with the shape and atoms relaxed, at 0 K", "program": "dft", "known_error": "In our tests of r²SCAN on nine mostly stiff crystals without moments, the gap's dE/d ln V was on average 1.0 eV from the measured one and its dE/dP 7 meV per GPa, though a soft crystal's error per GPa can be many times that."}, "notes": ["The remaining notes are on the crystal's structure and ground state.", "The gap in r²SCAN is typically 20 to 30% too narrow, by our tests."], "caution": "Some of these results are doubtful; see the notes after them.", "values": {"gap_slope_with_pressure_meV_per_GPa": 34.0, "gap_slope_with_log_volume_eV": -0.85, "least_direct_gap_slope_with_log_volume_eV": -2.76, "hydrostatic_bulk_modulus_GPa": 24.9}, "structure": {"cell": {"a": 4.906, "c": 7.413}, "sites": [["Ga", "2a", 0, 0, 0], ["P", "2c", 0, 0.5, 0.25], ["O", "8g", 0.1365, 0.2793, 0.1344]], "relaxed_in": "r²SCAN", "starting_structure": "a calculated one from the Alexandria database"}, "ground_state": {"method": "r²SCAN", "program": "dft", "energy_above_hull_meV_per_atom": 7, "band_gap_eV": 5.57, "magnetic_order": "none"}, "notes_on_the_results": {"notes": ["With 2% less and more volume (steps of 0.02 in ln V), and the shape and atoms relaxed, the pressure changes by +0.51 and −0.49 GPa, which is a bulk modulus of 24.9 GPa. Each 1% of volume changes a by 0.47% and c by 0.06%.", "The r²SCAN gap changes by +17 meV when squeezed and by −17 meV when stretched, so dE/d ln V is −0.85 eV and dE/dP is 34.0 meV per GPa.", "The least direct gap changes by +55 meV when squeezed and by −56 meV when stretched, so its dE/d ln V is −2.76 eV and its dE/dP is 110.8 meV per GPa.", "A slope of under 1 eV in the volume is within the method's error, so even its sign is unsure.", "The remaining notes are on the crystal's structure and ground state.", "The crystal lies 7 meV per atom above another structure of this formula, a measured one (COD 1518035) in space group P3_121."]}, "run_times": {"this_property": ["r²SCAN relaxation in a fixed cell, 5 runs (6 atoms, 432 k-points): from 5 s (1 step) to 23 s (5 steps) on 4 vCPUs, summing to 60 s.", "r²SCAN single point with band energies, 3 runs (6 atoms, 5×5×5 k-mesh, bands at 42 k-points): 4 to 8 s each on 4 vCPUs, summing to 18 s.", "Together these used 5.2 vCPU-minutes."]}}